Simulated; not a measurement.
{"material": "amorphous SiO₂/largely crystalline HfO₂ with an oxide layer of 50% Nb and 50% Ti", "family": "dipole layers between amorphous silica and largely crystalline hafnia", "design": {"dopant": "Nb", "codopant": "Ti", "share": 50}, "added_cations_1e14_per_cm2": {"Nb": 3.63, "Ti": 3.63}, "method": "Learned potentials made this structure. NEP89 quenched the two films, and PET-MAD relaxed them, and then, with every mass set to 25 u, melted the middle of the stack at 5000 K, held it at 3200 K for 4.5 ps, cooled it to 1400 K in 9 ps and then to 100 K, and relaxed it. r²SCAN at 500 eV (PAW, Γ point, dipole correction) then relaxed it for up to 12 steps, towards 0.12 eV/Å. Atoms tagged 0 stayed where the potentials put them, and those tagged 2 moved as one body. The undoped stacks' and crystalline oxides' values were calculated beforehand in the DFT code, with the same PAW files. A threshold shift is the vacuum step of a blank, which is the same stack with a layer of HfO₂, less this stack's.", "check_against_measurements": "This method missed its check: for six elements, differences between mean shifts were 0.32 V off, where 0.25 was allowed and predicting no change gives 0.44. That supports a large change's direction, and not its size. The other quantities are unchecked. No measured shift was compared for Nb. Measured with Ti alone, in other stacks: about +0.25 V for 1 nm of its oxide (Maeng et al., Applied Physics Letters 96, 082905, 2010).", "limits": "There is no silicon channel, gate metal or fixed charge, and the layer was put at the interface by hand. The potentials have no explicit long-range electrostatics. PET-MAD's energies favour large dipoles more than r²SCAN's do, so it probably exaggerates differences between layers. The slab's free faces can set its gap. The melt's height is fixed by an assumed volume for each oxide, which the added thickness mostly repeats.", "note": "This is one small glass. Its step scatters from glass to glass by 0.6 to 1.2 V, depending on the layer, so only the mean of many is a prediction. A state's shares are as the DFT code divides it among the atoms, and another division would give other shares.", "zero_of_the_shifts": "The blank only adds HfO₂ to HfO₂, which should shift nothing, yet its vacuum step lies 0.26 ± 0.05 V from that of the stack with no layer, for an unknown cause. So the zero of these shifts is unsure by about that much, and those from the blank were mostly more negative than the measured ones. This layer's mean shift is negative from the blank and positive from the stack with no layer, so the calculation doesn't show which way it moves a threshold.", "threshold_shift_of_all_cells_V": {"mean": -0.101, "standard_error": 0.06, "cells": 127, "mean_from_the_stack_with_no_layer": 0.162}, "r2SCAN": {"vacuum_step_hafnia_less_silica_eV": -1.183, "slab_gap_eV": 3.328, "highest_filled_state_shares": {"O": 0.94, "Si": 0.0, "Hf": 0.06, "Ti": 0.0, "Nb": 0.0}, "lowest_empty_state_shares": {"O": 0.22, "Si": 0.01, "Hf": 0.03, "Ti": 0.64, "Nb": 0.11}, "threshold_shift_V": 0.038, "largest_force_left_eV_per_angstrom": 0.075, "dopants": {"Nb": {"effective_coordination_number": 4.29, "oxygen_bond_angstrom": 1.886, "share_of_its_oxygens_on_Si": 0.47, "share_of_its_oxygens_on_Hf": 0.47}, "Ti": {"effective_coordination_number": 4.41, "oxygen_bond_angstrom": 1.871, "share_of_its_oxygens_on_Si": 0.27, "share_of_its_oxygens_on_Hf": 0.4}}, "Si_O_Si_bridges": 40, "oxygens_on_one_Si": 16, "O_O_bonds": 0}, "structure_from_the_learned_potentials": {"cell_angstrom": [10.5, 10.5, 29.0], "elements": "O O O O O O O O O Si O O Si Si O Si Si Si O O O O O O O Si O O O O O Si O O O O O O O O O O Si Si Si O Si O O O Si O O O Si Si O O Si Si Si O Si O Si Si O O Si O Si Si O Hf O O Hf Hf Hf O O Hf Hf O O O O Hf O O O O Hf Hf Hf Hf Hf O O O O Hf Hf O O O Hf O Hf O O O Hf Hf O O Hf O O Hf O Hf O O O Hf Hf O O O O O O Hf O O O O O O O O O O O O Ti O O O O O O O O Ti O Nb O O O O O Ti Nb O Nb Ti Nb O", "tags": "01101110110101000101001000100111001000011100110111111101000100000100111121112212122111121122111111222112222212221121222222121221111122122212111111111111111111111111111111", "positions_angstrom": [[2.528, 2.356, 7.638], [3.948, 9.172, 8.856], [9.109, 0.828, 9.837], [9.384, 2.866, 5.365], [1.39, 3.024, 18.623], [2.518, 3.158, 12.091], [0.238, 4.809, 17.313], [5.701, 1.542, 8.023], [2.772, 5.722, 12.886], [2.396, 8.827, 9.141], [9.777, 0.232, 5.635], [2.302, 8.514, 10.736], [1.121, 2.605, 8.412], [8.143, 1.497, 10.945], [4.651, 5.591, 5.096], [5.046, 5.304, 8.25], [5.757, 1.38, 6.411], [10.232, 10.218, 9.423], [10.267, 6.33, 7.451], [9.116, 2.823, 11.266], [6.161, 8.542, 7.753], [0.676, 4.146, 8.256], [5.414, 0.848, 15.169], [8.3, 8.687, 6.084], [2.06, 7.514, 8.236], [2.782, 2.344, 6.02], [1.356, 7.12, 15.289], [6.246, 7.569, 5.31], [6.214, 5.723, 7.218], [0.013, 9.634, 10.941], [1.336, 10.07, 8.863], [1.896, 4.383, 12.954], [2.756, 3.814, 5.332], [6.211, 10.37, 5.936], [5.348, 5.317, 13.005], [10.495, 1.789, 7.571], [9.468, 9.701, 8.089], [2.093, 6.323, 5.926], [4.251, 1.66, 5.798], [6.785, 2.073, 10.269], [1.371, 2.252, 9.952], [5.956, 8.558, 10.525], [6.706, 8.83, 6.256], [8.045, 3.649, 5.952], [5.775, 8.59, 12.165], [1.622, 3.979, 14.496], [3.29, 5.213, 5.914], [9.194, 9.258, 13.799], [6.882, 8.076, 19.155], [4.848, 6.649, 9.144], [0.214, 4.184, 18.866], [5.449, 4.002, 9.127], [4.073, 2.008, 10.2], [0.433, 4.82, 12.323], [1.117, 7.121, 6.965], [4.182, 6.351, 13.383], [1.428, 1.684, 5.371], [7.371, 4.934, 5.124], [9.78, 4.975, 8.217], [2.638, 1.981, 10.971], [6.162, 5.963, 5.613], [6.855, 2.518, 5.975], [9.676, 9.382, 6.519], [8.59, 4.231, 7.392], [10.389, 1.69, 5.939], [5.271, 8.232, 9.078], [3.717, 4.89, 7.444], [0.492, 8.458, 6.274], [8.001, 8.24, 14.222], [9.234, 5.28, 9.739], [5.46, 2.391, 9.399], [1.503, 9.605, 11.641], [3.582, 9.099, 23.904], [4.019, 3.8, 18.824], [3.476, 2.691, 20.33], [5.55, 2.547, 12.946], [1.833, 2.698, 23.474], [1.834, 7.947, 23.472], [9.051, 6.033, 16.628], [7.085, 6.658, 23.841], [7.609, 2.545, 14.497], [3.582, 5.283, 22.374], [5.334, 7.946, 23.473], [7.819, 0.816, 12.334], [9.433, 3.304, 19.45], [7.764, 2.088, 18.096], [8.831, 5.664, 18.654], [0.087, 0.034, 22.373], [8.164, 0.423, 16.209], [4.38, 7.068, 17.548], [0.081, 3.849, 23.898], [5.332, 9.414, 22.085], [2.06, 1.333, 19.747], [5.264, 1.13, 19.692], [5.203, 6.873, 19.573], [0.341, 9.305, 18.17], [7.437, 4.096, 18.742], [7.039, 5.649, 20.287], [0.084, 6.659, 23.84], [3.585, 1.409, 23.847], [1.834, 4.163, 22.082], [7.389, 9.389, 17.319], [4.125, 0.472, 16.553], [8.836, 9.418, 22.081], [1.836, 1.436, 21.892], [8.837, 6.688, 21.886], [8.833, 2.696, 23.467], [0.084, 9.101, 23.898], [8.82, 1.256, 19.71], [7.081, 3.847, 23.894], [5.33, 1.434, 21.886], [7.085, 1.408, 23.837], [8.611, 7.242, 19.755], [1.958, 6.989, 19.809], [5.333, 6.686, 21.889], [8.974, 10.149, 18.503], [5.332, 2.697, 23.468], [8.833, 4.166, 22.079], [8.839, 1.438, 21.885], [0.083, 5.282, 22.372], [1.836, 6.685, 21.889], [7.084, 0.031, 22.372], [0.162, 0.513, 20.22], [3.584, 3.85, 23.9], [9.078, 7.87, 17.57], [7.082, 5.283, 22.372], [3.584, 0.032, 22.378], [0.602, 5.287, 20.009], [5.642, 10.295, 17.882], [2.562, 1.783, 15.969], [3.552, 5.454, 20.019], [3.623, 0.132, 20.293], [1.836, 9.411, 22.08], [8.835, 7.949, 23.469], [7.091, 0.383, 20.28], [3.583, 6.658, 23.844], [0.084, 1.408, 23.844], [5.331, 4.164, 22.078], [1.839, 0.064, 18.208], [7.084, 9.099, 23.897], [5.922, 3.062, 19.61], [7.091, 8.756, 15.44], [1.705, 7.655, 17.886], [0.084, 8.043, 19.868], [2.289, 0.538, 11.617], [5.532, 10.088, 12.7], [2.931, 7.554, 16.386], [7.928, 4.827, 12.734], [0.328, 9.551, 16.103], [8.12, 4.159, 16.766], [9.128, 7.075, 14.784], [4.117, 1.849, 18.065], [4.143, 6.588, 15.027], [5.628, 5.065, 18.179], [7.086, 7.912, 12.916], [5.415, 5.793, 16.383], [5.633, 4.263, 15.387], [9.254, 4.59, 11.546], [1.407, 9.148, 13.182], [3.648, 7.969, 20.028], [3.061, 4.344, 17.049], [4.465, 7.725, 12.594], [3.286, 9.21, 16.022], [6.314, 1.034, 13.544], [8.462, 2.226, 16.171], [7.038, 6.426, 16.388], [0.309, 8.547, 14.611], [6.342, 3.978, 13.747], [1.663, 3.308, 16.269], [10.303, 2.421, 16.141]]}, "structure_after_r2SCAN": {"cell_angstrom": [10.5, 10.5, 29.0], "elements": "O O O O O O O O O Si O O Si Si O Si Si Si O O O O O O O Si O O O O O Si O O O O O O O O O O Si Si Si O Si O O O Si O O O Si Si O O Si Si Si O Si O Si Si O O Si O Si Si O Hf O O Hf Hf Hf O O Hf Hf O O O O Hf O O O O Hf Hf Hf Hf Hf O O O O Hf Hf O O O Hf O Hf O O O Hf Hf O O Hf O O Hf O Hf O O O Hf Hf O O O O O O Hf O O O O O O O O O O O O Ti O O O O O O O O Ti O Nb O O O O O Ti Nb O Nb Ti Nb O", "tags": "01101110110101000101001000100111001000011100110111111101000100000100111121112212122111121122111111222112222212221121222222121221111122122212111111111111111111111111111111", "positions_angstrom": [[2.528, 2.356, 7.638], [3.952, 9.193, 8.769], [9.205, 0.875, 9.806], [9.384, 2.866, 5.365], [1.506, 2.904, 18.295], [2.589, 3.158, 12.016], [0.447, 4.739, 17.02], [5.701, 1.542, 8.023], [2.84, 5.752, 12.63], [2.414, 8.848, 9.083], [9.777, 0.232, 5.635], [2.36, 8.514, 10.666], [1.121, 2.605, 8.412], [8.189, 1.491, 10.898], [4.651, 5.591, 5.096], [5.046, 5.304, 8.25], [5.757, 1.38, 6.411], [10.272, 10.221, 9.397], [10.267, 6.33, 7.451], [9.11, 2.83, 11.287], [6.161, 8.542, 7.753], [0.676, 4.146, 8.256], [5.455, 0.836, 15.059], [8.3, 8.687, 6.084], [2.06, 7.514, 8.236], [2.782, 2.344, 6.02], [1.324, 7.026, 15.176], [6.246, 7.569, 5.31], [6.214, 5.723, 7.218], [0.074, 9.62, 10.9], [1.356, 10.087, 8.807], [1.966, 4.423, 12.795], [2.756, 3.814, 5.332], [6.211, 10.37, 5.936], [5.407, 5.243, 12.74], [10.495, 1.789, 7.571], [9.468, 9.701, 8.089], [2.093, 6.323, 5.926], [4.251, 1.66, 5.798], [6.849, 2.093, 10.211], [1.389, 2.236, 9.94], [6.004, 8.632, 10.415], [6.706, 8.83, 6.256], [8.045, 3.649, 5.952], [5.842, 8.616, 12.04], [1.745, 4.061, 14.348], [3.29, 5.213, 5.914], [9.305, 9.301, 13.662], [7.097, 8.016, 18.858], [4.835, 6.657, 9.135], [0.394, 4.116, 18.564], [5.463, 4.011, 9.125], [4.115, 1.989, 10.161], [0.494, 4.83, 12.198], [1.117, 7.121, 6.965], [4.276, 6.299, 13.139], [1.428, 1.684, 5.371], [7.371, 4.934, 5.124], [9.78, 4.975, 8.217], [2.685, 1.971, 10.922], [6.162, 5.963, 5.613], [6.855, 2.518, 5.975], [9.676, 9.382, 6.519], [8.59, 4.231, 7.392], [10.389, 1.69, 5.939], [5.254, 8.239, 9.04], [3.717, 4.89, 7.444], [0.492, 8.458, 6.274], [8.114, 8.25, 13.997], [9.214, 5.298, 9.717], [5.496, 2.4, 9.388], [1.578, 9.602, 11.575], [3.831, 9.004, 23.575], [4.277, 3.744, 18.554], [3.671, 2.7, 20.083], [5.592, 2.498, 12.787], [2.082, 2.604, 23.144], [2.083, 7.853, 23.142], [9.307, 6.005, 16.308], [7.334, 6.564, 23.511], [7.69, 2.52, 14.242], [3.831, 5.189, 22.044], [5.582, 7.852, 23.143], [7.85, 0.714, 12.224], [9.616, 3.255, 19.161], [7.994, 2.026, 17.791], [9.072, 5.599, 18.326], [0.336, -0.061, 22.044], [8.276, 0.373, 15.898], [4.548, 7.014, 17.269], [0.33, 3.754, 23.568], [5.581, 9.319, 21.755], [2.352, 1.295, 19.411], [5.517, 1.038, 19.383], [5.426, 6.823, 19.284], [0.58, 9.304, 17.971], [7.664, 4.047, 18.398], [7.284, 5.571, 19.96], [0.333, 6.565, 23.511], [3.834, 1.314, 23.517], [2.083, 4.068, 21.753], [7.558, 9.364, 17.069], [4.13, 0.349, 16.385], [9.084, 9.323, 21.751], [2.084, 1.342, 21.563], [9.086, 6.594, 21.557], [9.082, 2.602, 23.137], [0.333, 9.006, 23.569], [9.066, 1.197, 19.387], [7.329, 3.753, 23.564], [5.579, 1.34, 21.557], [7.333, 1.313, 23.508], [8.84, 7.164, 19.437], [2.192, 6.911, 19.514], [5.582, 6.591, 21.559], [9.187, 10.116, 18.17], [5.58, 2.603, 23.138], [9.082, 4.071, 21.75], [9.088, 1.343, 21.555], [0.332, 5.188, 22.042], [2.085, 6.59, 21.559], [7.332, -0.064, 22.042], [0.433, 0.394, 19.818], [3.832, 3.756, 23.57], [9.278, 7.816, 17.286], [7.331, 5.188, 22.042], [3.832, -0.062, 22.048], [0.828, 5.2, 19.702], [5.792, 10.249, 17.637], [2.72, 1.727, 15.685], [3.786, 5.399, 19.716], [3.876, 0.069, 19.986], [2.085, 9.317, 21.751], [9.084, 7.855, 23.139], [7.351, 0.307, 19.956], [3.832, 6.563, 23.514], [0.333, 1.314, 23.514], [5.58, 4.069, 21.748], [2.186, -0.034, 17.867], [7.333, 9.004, 23.568], [6.137, 2.974, 19.229], [7.181, 8.698, 15.227], [1.904, 7.634, 17.641], [0.291, 7.966, 19.6], [2.355, 0.53, 11.566], [5.538, 10.079, 12.614], [3.046, 7.446, 16.112], [8.005, 4.912, 12.723], [0.474, 9.576, 15.931], [8.352, 4.105, 16.449], [9.243, 7.072, 14.481], [4.173, 1.757, 17.88], [4.236, 6.484, 14.781], [5.852, 5.044, 17.895], [7.199, 7.947, 12.695], [5.607, 5.783, 16.123], [5.721, 4.203, 15.183], [9.286, 4.604, 11.507], [1.548, 9.104, 13.097], [3.867, 7.907, 19.74], [3.236, 4.277, 16.834], [4.565, 7.703, 12.43], [3.401, 9.076, 15.679], [6.349, 1.006, 13.447], [8.641, 2.164, 15.86], [7.257, 6.336, 16.076], [0.393, 8.535, 14.47], [6.408, 3.933, 13.552], [1.838, 3.253, 16.049], [10.475, 2.34, 15.835]]}, "run_times": ["melt and quench of 2 cells with the learned potential PET-MAD, 64 runs (170 atoms): 3,146 to 6,176 s each on 4 vCPUs (AMD EPYC, Intel Xeon).", "r²SCAN relaxation, 128 runs (170 atoms): 121 to 944 s each on 16 vCPUs (AMD EPYC, Intel Xeon).", "HSE06 single point, 4 runs (170 atoms): 525 to 1,645 s each on 16 vCPUs (AMD EPYC, Intel Xeon)."]}